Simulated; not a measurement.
{"formula": "Sr3Pd3Zn", "space_group": "Cmcm", "property": "surface energy and work function", "of": {"face": "(0 0 1)", "termination": "half a plane of Zn, with Pd at 1.19 Å beneath it as cut"}, "method": {"name": "r²SCAN on a slab", "program": "dft", "known_error": "In our r²SCAN tests, work functions were 0.2 eV too low on average and up to 0.7 (37 faces of 16 crystals), and five elements' mean surface energies within 21% of measurement; compounds' are untested."}, "notes": ["The surface stress is rough: in our test on one face of a metal, it went from 0.8 to 1.9 N/m with the mesh and the thickness.", "The cut leaves half of one plane on each side, and a face that ends in a whole plane can have very different values.", "The slab is bare and stoichiometric. A learned potential (PET-OMat) chose its cut and starting positions, from which r²SCAN relaxed it. A reconstruction may have been missed, and no other thickness was tried."], "caution": "The crystal's structure or ground state is in some doubt; see the notes after the results.", "structure": {"cell": {"a": 4.373, "b": 11.117, "c": 14.421}, "sites": [["Sr", "4c", 0, 0.0061, 0.25], ["Sr", "8f", 0, 0.2848, 0.1045], ["Pd", "4c", 0, 0.7028, 0.25], ["Pd", "8f", 0, 0.4289, 0.5824], ["Zn", "4a", 0, 0, 0]], "relaxed_in": "r²SCAN", "starting_structure": "a guess, made by putting other elements into another crystal's structure, and relaxing or resizing it with learned potentials", "slab": {"atoms": 28, "thickness_A": 14.4, "surface_cell": {"a": 5.97, "b": 8.6, "gamma": 71.2}}}, "values": {"surface_energy_J_per_m2": 0.74, "work_function_eV": 3.11, "tensile_surface_stress_averaged_over_directions_N_per_m": 0.5, "outer_atoms_move_out_from_slab_middle_A": {"Zn": -0.33}}, "ground_state": {"method": "r²SCAN", "program": "dft", "energy_above_hull_meV_per_atom": 0, "magnetic_order": "none"}, "notes_on_the_results": {"notes": ["The cut breaks 16.5 Sr–Zn (3.51 to 3.61 Å), 8.2 Pd–Zn (2.61 Å), 8.2 Sr–Pd (3.13 Å), 8.2 Sr–Sr (3.80 Å) and 4.1 Pd–Pd (2.85 Å) bonds per nm², for the two new faces together.", "Another cut of this face gives 0.72 J/m², as the mean of its two sides.", "The remaining notes are on the crystal's structure and ground state.", "Learned potentials relaxed some other structures of this formula and put them higher, and DFT didn't calculate them, so one may still be lower."]}, "run_times": {"this_property": ["The learned potential PET-OMat, first guess at the structure, which DFT may not use (14 atoms): 14 s on 4 vCPUs (AMD EPYC).", "The learned potential PET-OMat, screening and relaxations of candidate slabs, 3 runs (at most 112 atoms): from 31 s (1 face) to 4.8 min (14 faces) on 16 vCPUs, summing to 6.0 min.", "r²SCAN relaxation in a fixed cell, 4 runs (cell with vacuum, 4 steps): from 18 s (14 atoms, 81 k-points) to 64 s (70 atoms, 12 k-points) on 16 vCPUs (AMD EPYC), summing to 2.5 min.", "r²SCAN single point, 8 runs: from 22 s (14 atoms, 600 k-points) to 83 s (28 atoms, 350 k-points) on 16 vCPUs (AMD EPYC), summing to 5.5 min.", "Together these used 3.8 vCPU-hours.", "These runs were for 4 cuts of its faces together."]}}